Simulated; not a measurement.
{"material": "amorphous Zr₀.₆Hf₀.₄O₂ on monolayer MoS₂", "family": "amorphous insulators on monolayer channels", "design": {"channel": "MoS2", "host": "Zr", "guest": "Hf", "share": 0.4, "nitrogen": 0}, "what": "one periodic stack of amorphous Zr₀.₆Hf₀.₄O₂ and monolayer MoS₂, with two interfaces", "formula": "Hf14Mo12Zr21H8O74S24", "method": "A stack is periodic, with one perfect trigonal prismatic sheet of 12 formula units between the two faces of a film of the insulator. The film was melted and quenched alone by the learned potential PET-MAD, with every mass set to 25 u, and four hydrogens on each face, which extra anions balance (two H₂O in an oxide). Restraints kept it within 21 Å, the anions apart, and each hydrogen on an anion near its face. That potential, with D3's dispersion, laid the sheet on the film and set the stack's height. Then r²SCAN+rVV10 relaxed its atoms for up to about eight steps at Γ, and r²SCAN at one other k-point lined up the sheet and the film's middle by the potentials at their atoms. The insulator's edges are medians over 6 cells of the glass alone, which PET-MAD quenched and r²SCAN relaxed. They are from PBE0 with 1/ε∞ of exact exchange, in one snapshot of PET-MAD's zero-point and 300 K vibrations. The sheet is cut from the 2H crystal, as r²SCAN+rVV10 relaxes that. Its edges are the free sheet's in HSE06, each moved as spin–orbit coupling moves r²SCAN's. The code is our DFT code, but for the crystal, the spin–orbit shifts and the glass's ε∞, which are VASP's.", "check_against_measurements": {"summary": "This method failed its check, against 20 barriers for holes by photoemission on MoS₂ and WS₂ of one or more layers. A change of insulator was 1.31 eV off (root mean square), where 0.5 was allowed and predicting no change gives 1.28. The values were 1.0 eV off, and the worst, one each of TiO₂ and ZnO, 2.5 eV. Three changes of channel on silica were 0.95 eV off, against 0.57. Six conduction edges by internal photoemission were from 0.4 eV too low to 1.4 eV too high. These figures are from before hydrogen was tethered to the anions in the melt. The channel's gap, which the barrier for electrons subtracts, is unchecked, as are the density, the permittivity and the bonds.", "properties": {}}, "caveats": ["The barriers rest on the dipoles of the film's faces, which the potential and the assumed amount of hydrogen set, and the standard errors leave that out. The potential feels no long-range field, and nothing keeps a film unpolarised. So a stack's barriers are for the film's middle, between faces whose own can differ by 2 eV. An insulator that is grown on a sheet may meet it quite differently, and its screening of the sheet's gap isn't included.", "A stack has a gap if r²SCAN gives it over 0.3 eV at its one k-point. The others are averaged in, and the mean is unsound if they are the majority.", "By our own rule, a cell is partly crystallised if its cations' strongest Bragg peak is over half a perfect crystal's. Glassy ones have 0.15 to 0.4 of it, and some lie between.", "The hybrid's gaps of these glasses can miss those of real films by about 2 eV either way. Silica's is 9.9 eV against a measured 8.9 (Afanas'ev and Stesmans, 2000).", "The quick quench leaves defects in some films, such as molecules of water, or silicon with under four anions."], "against_photoemission": "This very pair wasn't compared. In the check's ZrO₂ on monolayer MoS₂, the barrier for holes is 1.51 eV below one group's measured value. In the check's ZrO₂ on multilayer MoS₂, the barrier for holes is 0.23 eV above one group's measured value. Those two groups' measurements conflict by about 1.7 eV, once the calculated change with thickness is allowed for. This design may miss by another amount.", "this_stack": {"electron_barrier_ev": 2.072, "hole_barrier_ev": 1.472, "r2scan_gap_at_one_k_point_ev": 2.136}, "mean_of_all_stacks": {"electron_barrier_ev": 2.034, "hole_barrier_ev": 1.511, "percent_with_a_gap": 100.0}, "partly_crystallised": false, "strongest_bragg_peak_of_the_cations": 0.401, "closest_pair_across_without_hydrogen": {"atoms": "S–O", "angstrom": 2.89}, "hydrogens_on_no_anion": 0, "oxygens_with_two_or_more_hydrogens": 0, "quench_ps": 14.4, "structure_from_learned_potential": {"lattice_angstrom": [[11.0, 0.0, 0.0], [-5.5, 9.526, 0.0], [0.0, 0.0, 24.114]], "sites_fractional": [["Mo", 0.1541, 0.6574, 0.0646], ["S", 0.821, 0.3242, 0.0001], ["S", 0.8203, 0.3244, 0.1291], ["Mo", 0.3211, 0.9918, 0.0642], ["S", 0.988, 0.6574, 0.0003], ["S", 0.9853, 0.6572, 0.1282], ["Mo", 0.1532, 0.1578, 0.0648], ["S", 0.8201, 0.8241, 0.0001], ["S", 0.8209, 0.8252, 0.129], ["Mo", 0.3197, 0.4908, 0.0649], ["S", 0.9875, 0.1582, 0.0003], ["S", 0.9867, 0.1575, 0.1292], ["Mo", 0.4886, 0.825, 0.0637], ["S", 0.1534, 0.4903, 0.0004], ["S", 0.1535, 0.4912, 0.1294], ["Mo", 0.4854, 0.3234, 0.0657], ["S", 0.1538, 0.9917, 0.0], ["S", 0.1539, 0.9908, 0.1288], ["Mo", 0.6535, 0.6579, 0.0648], ["S", 0.32, 0.3243, 0.0007], ["S", 0.3189, 0.3243, 0.1296], ["Mo", 0.821, 0.9914, 0.0644], ["S", 0.4867, 0.6562, 0.0001], ["S", 0.4869, 0.6588, 0.1289], ["Mo", 0.6546, 0.158, 0.0645], ["S", 0.3206, 0.8246, 0.9996], ["S", 0.3234, 0.8263, 0.1278], ["Mo", 0.8198, 0.4899, 0.0644], ["S", 0.4881, 0.1592, 0.0004], ["S", 0.4874, 0.1569, 0.1293], ["Mo", 0.9869, 0.8242, 0.0643], ["S", 0.6505, 0.4886, 0.0016], ["S", 0.6542, 0.4918, 0.1294], ["Mo", 0.987, 0.3241, 0.0648], ["S", 0.6556, 0.9926, 0.9997], ["S", 0.6543, 0.9913, 0.1287], ["O", 0.4887, 0.7735, 0.6606], ["O", 0.6539, 0.201, 0.691], ["O", 0.5626, 0.94, 0.5719], ["O", 0.9384, 0.8669, 0.8348], ["Hf", 0.0472, 0.7022, 0.2943], ["Hf", 0.6553, 0.0063, 0.4953], ["O", 0.7494, 0.6871, 0.4615], ["Zr", 0.3338, 0.5815, 0.6927], ["O", 0.9289, 0.7896, 0.2923], ["O", 0.1888, 0.3714, 0.4502], ["O", 0.5527, 0.1708, 0.5736], ["O", 0.5219, 0.4017, 0.5758], ["O", 0.2769, 0.7137, 0.5216], ["O", 0.5038, 0.6659, 0.5562], ["Hf", 0.3177, 0.5572, 0.4983], ["Zr", 0.4697, 0.7995, 0.7886], ["O", 0.6773, 0.5598, 0.368], ["O", 0.7115, 0.6488, 0.7937], ["O", 0.1168, 0.1394, 0.6133], ["O", 0.2003, 0.8909, 0.3344], ["O", 0.2843, 0.9235, 0.5597], ["Zr", 0.122, 0.776, 0.5064], ["O", 0.2959, 0.1725, 0.4511], ["O", 0.9986, 0.2256, 0.3808], ["Zr", 0.729, 0.1996, 0.6057], ["O", 0.7698, 0.7055, 0.5791], ["Zr", 0.4385, 0.1221, 0.7294], ["O", 0.962, 0.2935, 0.6132], ["Zr", 0.9565, 0.2937, 0.462], ["O", 0.2852, 0.7091, 0.7433], ["Zr", 0.366, 0.815, 0.5995], ["O", 0.7585, 0.1217, 0.4242], ["O", 0.2663, 0.21, 0.3425], ["O", 0.0019, 0.6674, 0.5749], ["O", 0.9461, 0.7398, 0.7425], ["O", 0.9017, 0.2689, 0.7276], ["Hf", 0.0195, 0.1995, 0.6678], ["O", 0.6839, 0.8945, 0.7747], ["O", 0.4709, 0.1525, 0.3175], ["Zr", 0.5852, 0.6731, 0.3976], ["O", 0.3177, 0.9151, 0.6645], ["Hf", 0.8758, 0.6776, 0.645], ["O", 0.9782, 0.6696, 0.4491], ["O", 0.7664, 0.782, 0.6773], ["O", 0.424, 0.4961, 0.3512], ["O", 0.2279, 0.6067, 0.6253], ["O", 0.0656, 0.935, 0.5215], ["Hf", 0.57, 0.5069, 0.7416], ["O", 0.1364, 0.6242, 0.3491], ["O", 0.0995, 0.7196, 0.8171], ["O", 0.4815, 0.9237, 0.3576], ["O", 0.936, 0.0558, 0.7304], ["O", 0.3844, 0.6776, 0.4241], ["Zr", 0.154, 0.7963, 0.728], ["O", 0.6994, 0.8831, 0.4412], ["Zr", 0.7879, 0.5155, 0.4247], ["O", 0.768, 0.1607, 0.3224], ["O", 0.5304, 0.0044, 0.7625], ["O", 0.2067, 0.3657, 0.6815], ["O", 0.4526, 0.6087, 0.7641], ["Zr", 0.8204, 0.0121, 0.3722], ["O", 0.354, 0.1782, 0.6645], ["Hf", 0.3463, 0.3336, 0.6202], ["Zr", 0.9407, 0.3668, 0.3271], ["O", 0.617, 0.3141, 0.3902], ["Hf", 0.18, 0.204, 0.5079], ["O", 0.4116, 0.7863, 0.8647], ["Zr", 0.8473, 0.8574, 0.7563], ["O", 0.7747, 0.9318, 0.5433], ["O", 0.8922, 0.4969, 0.2911], ["Zr", 0.6643, 0.8199, 0.6116], ["O", 0.498, 0.3096, 0.7628], ["Hf", 0.6013, 0.1251, 0.3739], ["O", 0.6979, 0.8253, 0.3395], ["Hf", 0.6142, 0.5653, 0.5283], ["Hf", 0.7325, 0.0751, 0.7295], ["Hf", 0.8842, 0.6407, 0.8252], ["O", 0.8154, 0.4088, 0.6155], ["Zr", 0.1819, 0.018, 0.3882], ["Zr", 0.4933, 0.2212, 0.5075], ["Hf", 0.0262, 0.4994, 0.5946], ["O", 0.8258, 0.4561, 0.7909], ["O", 0.7917, 0.1977, 0.5236], ["O", 0.9765, 0.96, 0.4043], ["O", 0.808, 0.5924, 0.8998], ["O", 0.4751, 0.5239, 0.4661], ["O", 0.0558, 0.8611, 0.6574], ["O", 0.5269, 0.0793, 0.4619], ["O", 0.9793, 0.1201, 0.487], ["O", 0.7593, 0.0395, 0.6508], ["O", 0.1227, 0.3924, 0.2992], ["O", 0.5834, 0.421, 0.2599], ["O", 0.1568, 0.7292, 0.2275], ["O", 0.4696, 0.5071, 0.6689], ["O", 0.0586, 0.4607, 0.5153], ["O", 0.2407, 0.8977, 0.4381], ["O", 0.0045, 0.5833, 0.6807], ["Hf", 0.8834, 0.8914, 0.4871], ["Zr", 0.217, 0.0096, 0.6152], ["Zr", 0.2146, 0.3556, 0.3611], ["O", 0.7214, 0.5151, 0.6915], ["O", 0.262, 0.3866, 0.5533], ["Zr", 0.8313, 0.4111, 0.7138], ["O", 0.3159, 0.1756, 0.5559], ["O", 0.6692, 0.4196, 0.4915], ["O", 0.8984, 0.4037, 0.4076], ["O", 0.2558, 0.9845, 0.7621], ["Zr", 0.5101, 0.3664, 0.3338], ["Zr", 0.2964, 0.7868, 0.3862], ["H", 0.6804, 0.4533, 0.2508], ["H", 0.18, 0.6602, 0.2152], ["H", 0.8335, 0.7653, 0.3005], ["H", 0.4093, 0.0815, 0.2918], ["H", 0.4253, 0.804, 0.9038], ["H", 0.7316, 0.604, 0.9123], ["H", 0.0356, 0.9337, 0.842], ["H", 0.1726, 0.727, 0.8413]]}, "structure_after_r2scan": {"lattice_angstrom": [[11.0, 0.0, 0.0], [-5.5, 9.526, 0.0], [0.0, 0.0, 24.114]], "sites_fractional": [["Mo", 0.1874, 0.6812, 0.079], ["S", 0.854, 0.3472, 0.0146], ["S", 0.8546, 0.3476, 0.1444], ["Mo", 0.3545, 0.014, 0.0791], ["S", 0.0207, 0.6808, 0.0143], ["S", 0.0203, 0.681, 0.1435], ["Mo", 0.1873, 0.1806, 0.0794], ["S", 0.8538, 0.8471, 0.0145], ["S", 0.8544, 0.8476, 0.1444], ["Mo", 0.3546, 0.5138, 0.079], ["S", 0.0207, 0.1804, 0.0146], ["S", 0.0206, 0.1806, 0.1443], ["Mo", 0.5211, 0.8475, 0.0788], ["S", 0.1873, 0.5137, 0.0144], ["S", 0.1879, 0.514, 0.1431], ["Mo", 0.5197, 0.3464, 0.08], ["S", 0.1873, 0.0139, 0.0146], ["S", 0.1875, 0.0135, 0.1441], ["Mo", 0.6876, 0.6814, 0.0797], ["S", 0.3542, 0.3466, 0.0146], ["S", 0.353, 0.3471, 0.1443], ["Mo", 0.8541, 0.0139, 0.0794], ["S", 0.5214, 0.6806, 0.0144], ["S", 0.5204, 0.6809, 0.1441], ["Mo", 0.6875, 0.1808, 0.0796], ["S", 0.3544, 0.8475, 0.014], ["S", 0.355, 0.8478, 0.1433], ["Mo", 0.8547, 0.5141, 0.0794], ["S", 0.5211, 0.1812, 0.0148], ["S", 0.5204, 0.1798, 0.1445], ["Mo", 0.0203, 0.847, 0.0792], ["S", 0.6862, 0.5134, 0.0158], ["S", 0.688, 0.5144, 0.1444], ["Mo", 0.0205, 0.3469, 0.0792], ["S", 0.688, 0.0147, 0.0145], ["S", 0.6871, 0.0135, 0.1442], ["O", 0.4885, 0.7692, 0.652], ["O", 0.632, 0.1768, 0.6843], ["O", 0.5596, 0.9187, 0.5597], ["O", 0.9201, 0.8448, 0.8289], ["Hf", 0.0936, 0.6904, 0.3085], ["Hf", 0.6495, 0.9771, 0.4817], ["O", 0.7171, 0.6786, 0.4537], ["Zr", 0.3263, 0.5773, 0.6805], ["O", 0.0123, 0.8192, 0.2917], ["O", 0.18, 0.4195, 0.4427], ["O", 0.5223, 0.1296, 0.57], ["O", 0.4998, 0.3709, 0.5646], ["O", 0.2592, 0.7118, 0.4913], ["O", 0.4983, 0.6459, 0.5514], ["Hf", 0.3283, 0.5732, 0.4996], ["Zr", 0.4473, 0.7821, 0.7821], ["O", 0.6419, 0.5518, 0.3634], ["O", 0.6912, 0.6285, 0.7867], ["O", 0.1018, 0.1281, 0.6163], ["O", 0.2355, 0.8724, 0.3445], ["O", 0.2566, 0.8937, 0.5544], ["Zr", 0.0884, 0.7422, 0.5056], ["O", 0.3454, 0.1873, 0.4338], ["O", 0.9897, 0.2586, 0.3724], ["Zr", 0.7128, 0.1745, 0.5971], ["O", 0.7407, 0.6703, 0.5768], ["Zr", 0.4163, 0.1035, 0.7169], ["O", 0.9436, 0.2725, 0.6057], ["Zr", 0.9492, 0.2961, 0.4637], ["O", 0.2717, 0.6975, 0.7321], ["Zr", 0.3722, 0.8354, 0.5985], ["O", 0.7538, 0.1262, 0.4166], ["O", 0.2453, 0.2708, 0.3578], ["O", 0.9734, 0.6406, 0.5743], ["O", 0.9265, 0.7235, 0.7348], ["O", 0.8783, 0.2501, 0.7218], ["Hf", 0.9999, 0.189, 0.6652], ["O", 0.661, 0.8738, 0.7697], ["O", 0.4017, 0.1313, 0.3344], ["Zr", 0.598, 0.7094, 0.3823], ["O", 0.3167, 0.9166, 0.6603], ["Hf", 0.8601, 0.6651, 0.6413], ["O", 0.9493, 0.6999, 0.4449], ["O", 0.7594, 0.7773, 0.6705], ["O", 0.4114, 0.5451, 0.3489], ["O", 0.2315, 0.6209, 0.608], ["O", 0.0297, 0.8938, 0.5309], ["Hf", 0.5491, 0.4895, 0.7324], ["O", 0.1985, 0.6304, 0.3715], ["O", 0.0772, 0.6949, 0.8064], ["O", 0.4981, 0.9059, 0.3603], ["O", 0.9126, 0.0397, 0.7275], ["O", 0.4755, 0.7449, 0.4453], ["Zr", 0.1368, 0.7838, 0.7222], ["O", 0.7441, 0.9071, 0.4262], ["Zr", 0.7828, 0.5252, 0.4102], ["O", 0.7448, 0.1445, 0.3146], ["O", 0.5083, 0.9835, 0.7553], ["O", 0.1818, 0.3692, 0.67], ["O", 0.4346, 0.5944, 0.7531], ["Zr", 0.8405, 0.0356, 0.3612], ["O", 0.3368, 0.1617, 0.6501], ["Hf", 0.3192, 0.3153, 0.6087], ["Zr", 0.88, 0.3532, 0.3348], ["O", 0.6515, 0.3208, 0.3639], ["Hf", 0.229, 0.2647, 0.4745], ["O", 0.368, 0.759, 0.856], ["Zr", 0.8269, 0.8398, 0.752], ["O", 0.7737, 0.9105, 0.5288], ["O", 0.8945, 0.5483, 0.3319], ["Zr", 0.662, 0.8076, 0.6003], ["O", 0.4736, 0.2923, 0.751], ["Hf", 0.5851, 0.111, 0.3701], ["O", 0.7255, 0.8482, 0.3257], ["Hf", 0.601, 0.5417, 0.5183], ["Hf", 0.7107, 0.0531, 0.723], ["Hf", 0.8617, 0.6179, 0.819], ["O", 0.7932, 0.3799, 0.6114], ["Zr", 0.1977, 0.0136, 0.381], ["Zr", 0.4791, 0.2052, 0.5047], ["Hf", 0.0104, 0.4814, 0.5964], ["O", 0.7954, 0.4331, 0.7839], ["O", 0.7751, 0.1711, 0.5173], ["O", 0.9971, 0.9752, 0.3943], ["O", 0.8286, 0.5735, 0.8958], ["O", 0.4269, 0.468, 0.4648], ["O", 0.0505, 0.8442, 0.6519], ["O", 0.5094, 0.0512, 0.4535], ["O", 0.0199, 0.1465, 0.4758], ["O", 0.7476, 0.0249, 0.6436], ["O", 0.0651, 0.4433, 0.2949], ["O", 0.4841, 0.3704, 0.268], ["O", 0.1865, 0.6959, 0.239], ["O", 0.4471, 0.4848, 0.6589], ["O", 0.0264, 0.465, 0.5157], ["O", 0.2144, 0.9052, 0.4436], ["O", 0.9866, 0.5593, 0.6773], ["Hf", 0.8977, 0.8819, 0.4719], ["Zr", 0.1814, 0.9947, 0.6009], ["Zr", 0.1982, 0.4346, 0.3545], ["O", 0.7026, 0.5001, 0.6841], ["O", 0.2436, 0.3848, 0.5454], ["Zr", 0.8033, 0.3872, 0.707], ["O", 0.2801, 0.1641, 0.5371], ["O", 0.6459, 0.3992, 0.4754], ["O", 0.894, 0.4139, 0.4169], ["O", 0.2383, 0.971, 0.7555], ["Zr", 0.4616, 0.3635, 0.3475], ["Zr", 0.3282, 0.8099, 0.4102], ["H", 0.5706, 0.4317, 0.2489], ["H", 0.1795, 0.6068, 0.2302], ["H", 0.9132, 0.7853, 0.2922], ["H", 0.3817, 0.0932, 0.2972], ["H", 0.3798, 0.7846, 0.8945], ["H", 0.7845, 0.5539, 0.9315], ["H", 0.0171, 0.9086, 0.8379], ["H", 0.1457, 0.6917, 0.8305]]}, "definitions": "The barrier for holes is the channel's valence edge less the insulator's, and that for electrons is the insulator's conduction edge less the channel's. By our own rule, the glass's valence edge passes over one filled level for every 20 anions, which in oxides usually puts it 0.2 to 0.7 eV under the highest, and with nitrogen can put it further. Its conduction edge passes over up to as many empty levels that are spread over fewer than ten atoms.", "run_times": ["r²SCAN and HSE06 on the channel in our DFT code, 2 runs (3 to 12 atoms): 8 to 30 s each on 16 vCPUs (AMD EPYC, Intel Xeon).", "melt, quench and vibrations of the glass with PET-MAD, 6 runs (99 atoms): 1,718 to 1,877 s each on 4 vCPUs (AMD EPYC).", "r²SCAN relaxation of the glass in our DFT code, 6 runs (99 atoms): 141 to 843 s each on 16 vCPUs (AMD EPYC, Intel Xeon).", "levels of the glass in our DFT code, once with HSE06 and twice with dielectric-dependent PBE0, 6 runs (99 atoms): 269 to 452 s each on 16 vCPUs (AMD EPYC).", "melt and quench of the film with PET-MAD, 16 runs (117 atoms): 1,356 to 2,166 s each on 4 vCPUs (AMD EPYC).", "relaxation of the sheet on the film with PET-MAD and D3, 16 runs (153 atoms): 486 to 615 s each on 4 vCPUs (AMD EPYC).", "r²SCAN+rVV10 relaxation of the stack in our DFT code, 16 runs (153 atoms): 66 to 171 s each on 16 vCPUs (AMD EPYC, Intel Xeon)."]}